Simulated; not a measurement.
{"formula": "TlCoCl3", "space_group": "P6_3/mmc", "property": "relaxed structure and formation energy", "method": {"name": "r²SCAN+U (U = 2.3 eV on Co)", "program": "our DFT code", "known_error": "On oxides and halides with a U in our tests, it missed measured formation enthalpies by 0.03 eV per atom and volumes by 1% on average. Its competing phases and elements may have used any of our builds. Put on one zero, their energies agreed within 0.13 meV per atom in nine of ten, but about one magnetic run in fifty ended in another state."}, "notes": ["A learned potential took the relaxation's first steps, and DFT finished it. No distortion of lower symmetry was looked for, except any that an order of spins or orbitals brings, so the crystal may be unstable against one.", "The values with spin–orbit coupling rest on a further run, with no atom moved and the spins started along c. All the others leave it out. In our tests on six compounds, our DFT code and VASP differed by 0.01 eV per atom on average in the coupling's effect on the formation energy.", "The hull is built from a list of measured and predicted phases of these elements, in the same method. Most of those were relaxed by a learned potential and then loosely by DFT, which in a few left the potential's cell as it was.", "The energies of the metals with a U, and of O₂, F₂ and Cl₂, each have a shift that is fitted to measured formation enthalpies.", "The formation energy is relative to hcp Tl, Co's fitted energy and Cl₂'s fitted energy.", "A real form can lie above another if it is made at high pressure or temperature. DFT can also misrank two forms, as r²SCAN puts rutile above anatase, and hcp Co above bcc.", "Its gap is called direct or indirect in the zone of the magnetic cell, which is twice as large as the crystal's primitive cell and folds its bands.", "In our tests on five chlorides and bromides, the gap in r²SCAN with a U was up to 1.5 eV too narrow.", "r²SCAN+U can choose the wrong magnetic order, or give one to a crystal that really has none."], "caution": "Some of these results are doubtful; see the notes after them.", "structure": {"cell": {"a": 6.941, "c": 5.931}, "sites": [["Tl", "2c", "1/3", "2/3", 0.25], ["Co", "2a", 0, 0, 0], ["Cl", "6h", 0.8379, 0.6758, 0.25]], "relaxed_in": "r²SCAN+U (U = 2.3 eV on Co)", "before_relaxation": {"source": "a calculated one from the Materials Project", "space_group": "P6_3/mmc", "cell": {"a": 6.895, "c": 5.917}, "sites": [["Tl", "2c", "1/3", "2/3", 0.25], ["Co", "2a", 0, 0, 0], ["Cl", "6h", 0.8382, 0.6764, 0.25]]}}, "values": {"formation_energy_eV_per_atom": -1.112, "energy_above_hull_meV_per_atom": 14, "band_gap_eV": 2.98, "gap_is_direct": true, "least_direct_gap_eV": 2.98, "density_g_per_cm3": 4.96, "volume_Å3_per_atom": 24.75, "magnetic_order": "antiferromagnetic", "kind_of_order_is_decided_in_this_method": true, "net_moment_μB_per_formula_unit": 0.0, "formation_energy_with_spin_orbit_eV_per_atom": -1.072, "band_gap_with_spin_orbit_eV": 2.96, "dimensions_of_bonding": 3, "is_polar": false, "nearest_neighbours_Å": {"Co–Cl": 2.45, "Tl–Cl": 3.47}, "neighbours": {"Tl": "12 Cl (6 at 3.47 and 6 at 3.61 Å) [TlCl₁₂ anticuboctahedron]", "Co": "6 Cl at 2.45 Å [CoCl₆ octahedron]", "Cl": "2 Co at 2.45 Å (75° apart) and 4 Tl (2 at 3.47 and 2 at 3.61 Å)"}, "shortest_distances_of_other_pairs_Å": {"Co–Co": 2.97}, "lowest_mixture_of_other_formulas": [{"formula": "Tl3CoCl5", "space_group": "I4/mcm", "share_of_atoms": 0.6, "formation_energy_eV_per_atom": -1.156, "structure_is_from": "the Materials Project"}, {"formula": "CoCl2", "space_group": "R-3m", "share_of_atoms": 0.4, "formation_energy_eV_per_atom": -1.074, "structure_is_from": "the Materials Project"}], "energy_above_that_mixture_meV_per_atom": 12}, "notes_on_the_results": {"notes": ["In a separate calculation of its elastic constants at 0 K, a strain lowered the structure's energy, so it came out mechanically unstable. These values are for it undistorted.", "Through its 12 Cl, Tl shares faces with 8 Tl and 6 Co, and corners with 6 Tl and 6 Co. Through its 6 Cl, Co shares faces with 6 Tl and 2 Co, and corners with 6 Tl.", "The crystal lies 14 meV per atom above another structure of this formula, one from the Materials Project in space group Pbca. That structure has a formation energy of −1.126 eV per atom and 25.0 Å³ per atom, and is listed with 40 atoms in its primitive cell. On its own mesh of k-points, that structure's gap is 3.2 eV in r²SCAN+U (a full calculation may find another magnetic order, and a gap that differs by about 1 eV). The Materials Project or the COD lists a sample in that space group.", "The relaxed crystal is itself among the listed phases, one from the Materials Project, and the Materials Project or the COD lists a sample in its space group.", "Occupations of the d shells' natural orbitals, out of 1 for each spin, with U = 2.3 eV on Co: Co, majority 1.00 × 5 and minority 0.99 × 2, 0.14 × 2, 0.04.", "The electrons with a U may settle in several states, and this is the lowest that a search found in this cell."]}, "run_times": {"relaxation_and_ground_state": ["Our DFT code, r²SCAN+U single point, 12 runs: from 9 s (10 atoms, 4×4×4 k-mesh, light settings) to 30 s (20 atoms, 32 k-points, spin-polarised, light settings) on 4 vCPUs (AMD EPYC), summing to 3.5 min.", "Our DFT code, r²SCAN+U search for the lowest filling of the orbitals, 2 runs (spin-polarised, light settings): 19 s (20 atoms, 8 k-points) and 2.0 min (10 atoms, 3×3×3 k-mesh) on 4 vCPUs (AMD EPYC).", "Our DFT code, r²SCAN+U relaxation (10 atoms, 4×4×4 k-mesh, spin-polarised, 6 steps): 28 s on 4 vCPUs (AMD EPYC).", "Our DFT code, r²SCAN+U relaxation, 3 runs (spin-polarised): from 14 s (10 atoms, 189 k-points, 2 steps) to 25 s (20 atoms, 126 k-points, 4 steps) on 16 vCPUs (AMD EPYC), summing to 53 s.", "Our DFT code, r²SCAN+U single point with band energies, 4 runs (20 atoms, spin-polarised): from 10 s (18 k-points, bands at 11 k-points) to 37 s (126 k-points, bands at 58 k-points) on 16 vCPUs (AMD EPYC), summing to 90 s.", "Our DFT code, r²SCAN+U+SOC single point with band energies (20 atoms, 18 k-points, bands at 11 k-points): 2.4 min on 16 vCPUs (AMD EPYC).", "Together these used 1.7 vCPU-hours."]}}